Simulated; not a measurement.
{"formula": "Y3CuSiS7", "space_group": "P6_3", "property": "surface energy and band edges", "of": {"face": "(0 0 0 1)", "terminations": ["Si, with 3 S at 0.85 Å beneath it as cut", "S, with 3 Y at 1.26 Å beneath it as cut"]}, "method": {"name": "r²SCAN on a slab", "program": "dft"}, "notes": ["The cut isn't flat, but goes round some atoms.", "The cut breaks 10.6 Y–S (2.83 to 3.14 Å), 2.4 Si–S (2.10 Å) and 1.2 Cu–Cu (2.85 Å) bonds per nm², for the two new faces together.", "The Cu–Cu pairs were taken for bonds by their distances alone. Here those atoms are at most weakly bonded to each other, so those pairs are better read as contacts.", "The slab's two sides differ, so its energy and stress are their means, and any pair of numbers is in the order of the terminations.", "The slab is bare and stoichiometric. A learned potential (PET-OMat) chose its cut.", "The remaining notes are on the crystal's structure and ground state.", "r²SCAN puts Cu's and Ag's filled d levels too high, so such a compound's gap is typically 0.6 to 1.1 eV too narrow, and can close."], "caution": "Some of these results are doubtful; see the notes after them.", "values": {"mean_surface_energy_J_per_m2": null, "ionisation_energy_eV": null, "electron_affinity_eV": null}, "structure": {"cell": {"a": 9.887, "c": 5.704}, "sites": [["Y", "6c", 0.1291, 0.3574, 0], ["Cu", "2a", 0, 0, 0.4558], ["Si", "2b", "1/3", "2/3", 0.5892], ["S", "2b", "1/3", "2/3", 0.2209], ["S", "6c", 0.0941, 0.2565, 0.4713], ["S", "6c", 0.1072, 0.5835, 0.7375]], "relaxed_in": "r²SCAN", "starting_structure": "a calculated one from the Materials Project", "slab": {"atoms": 72, "thickness_A": 17.1, "surface_cell": {"a": 9.89, "b": 9.89, "gamma": 120.0}}}, "ground_state": {"method": "r²SCAN", "program": "dft", "energy_above_hull_meV_per_atom": 0, "magnetic_order": "none"}, "notes_on_the_results": {"notes": ["As cut, the slab has an electric field inside, from a polar cut or from charge that passes between its sides, and it wasn't relaxed. Another termination of this face needn't have one. Such a field tilts a slab's levels, and makes its energy depend on its thickness. So its figures are unreliable, and none is given as a value."], "on_the_method": {"known_error": "None applies, since it gives no value."}}, "run_times": {"this_property": ["The learned potential PET-OMat, first guess at the structure, which DFT may not use (24 atoms): 12 s on 4 vCPUs (Intel Xeon).", "The learned potential PET-OMat, screening and relaxations of candidate slabs, 5 runs (at most 128 atoms): from 64 s (1 face) to 5.1 min (13 faces) on 16 vCPUs (Intel Xeon), summing to 11 min.", "r²SCAN relaxation in a fixed cell, 6 runs (cell with vacuum): from 26 s (48 atoms, 6 k-points, 5 steps) to 1.9 min (120 atoms, 3 k-points, 6 steps) on 16 vCPUs (AMD EPYC), summing to 6.4 min.", "r²SCAN single point, 23 runs: from 20 s (72 atoms, 3 k-points, cell with vacuum) to 8.6 min (120 atoms, 30 k-points, cell with vacuum) on 16 vCPUs (AMD EPYC), summing to 48 min.", "r²SCAN single point, 5 runs (24 atoms): from 23 s to 45 s (both of those: 36 k-points) on 4 vCPUs (AMD EPYC), summing to 2.8 min.", "r²SCAN single point with band energies, 3 runs (bands at 18 k-points, cell with vacuum): from 1.9 min (72 atoms, 12 k-points) to 6.3 min (120 atoms, 8 k-points) on 16 vCPUs (AMD EPYC), summing to 12 min.", "r²SCAN single point with band energies (24 atoms, 36 k-points, bands at 1 k-point): 26 s on 4 vCPUs (AMD EPYC).", "HSE06 single point with band energies (24 atoms, 36 k-points, bands at 2 k-points): 61 s on 16 vCPUs (AMD EPYC).", "HSE06 single point, 3 runs (cell with vacuum): from 22 min (48 atoms, 6 k-points) to 37 min (72 atoms, 3 k-points) on 16 vCPUs (AMD EPYC), summing to 88 min.", "Together these used 45 vCPU-hours.", "These runs were for 9 cuts of its faces together."]}}